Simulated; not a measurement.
{"formula": "Sn2SeS", "space_group": "R-3m", "property": "optical response and colour of a metal", "method": {"name": "r²SCAN+rVV10", "program": "dft", "known_error": "In our tests on 21 metals, its reflectance near 633 nm missed the measured one by 4 percentage points in the median, but by 19 to 28 in copper, TiN and AuAl₂, and in an earlier test by 38 in VN."}, "notes": ["The spectrum is that of independent particles, without local fields or spin–orbit coupling. The free electrons' damping isn't calculated, but taken as 0.1 eV. The transitions between bands are smeared by 0.1 eV, and their lifetimes, which would smooth peaks and dips, are left out.", "A reflectance is a flat surface's at normal incidence, and the colour is that of its mirror reflection in daylight. They and ε are means over polarisations. The film is free-standing and has that mean ε, and the sunlight is AM1.5G. The sphere is far smaller than the wavelength, and a value for a range is a mean over photon energy.", "The remaining notes are on the crystal's structure and ground state.", "The ground state's two gaps alone don't show whether spin–orbit coupling has inverted the bands."], "caution": "Some of these results are doubtful; see the notes after them.", "values": {"unscreened_plasma_energy_of_free_electrons_eV": null, "polarisation_of_plasmon_and_onset": "none, as they are those of the mean ε", "lowest_plasmon_eV": null, "interband_onset_eV": null, "reflectance_percent": {"450 nm": 64, "550 nm": 60, "633 nm": 58, "650 nm": 57}, "permittivity_at_633_nm": {"ε1": 19, "ε2": 34}, "interband_ε2": {"0.5 eV": 20, "0.75 eV": 16, "1 eV": 17, "1.25 eV": 21, "1.5 eV": 24, "2 eV": 35, "3 eV": 20, "5 eV": 5.1}, "colour_CIELAB": {"L*": 82, "a*": 0, "b*": -4, "C*": 4}, "sunlight_absorbed_by_an_opaque_piece_percent": 44, "daylight_through_a_10_nm_film_percent": 11, "width_of_hyperbolic_range_eV": 0.0, "absorption_of_a_small_sphere_in_water_um2_per_um3": {"400 to 700 nm": 8.1, "700 to 1350 nm": 2.3}, "mean_interband_ε2_from_800_to_2500_nm": 19}, "structure": {"cell": {"a": 4.163, "c": 20.379}, "sites": [["Sn", "6c", 0, 0, 0.2467], ["Se", "3a", 0, 0, 0], ["S", "3b", 0, 0, 0.5]], "relaxed_in": "r²SCAN+rVV10", "starting_structure": "a calculated one from the Alexandria database"}, "ground_state": {"method": "r²SCAN+rVV10", "program": "dft", "energy_above_hull_meV_per_atom": 72, "magnetic_order": "none"}, "notes_on_the_results": {"notes": ["In this method it is a semimetal, whose few free carriers depend on how the Fermi level is smeared. Their plasma energy comes out about 0.5 eV, which is too rough to count as a value, and the plasmon gets none either.", "Up to 8 eV, the mean ε₂ of the transitions between bands has local peaks of 36 at 2.2 eV and 5.2 at 7.6 eV. It is already over 1 at 0.3 eV, the lowest energy that is looked at, so no onset is given.", "The absorption of a small sphere of it in water has no strong, clear peak between 0.5 and 5 eV, but rises to 96 μm² per μm³ by 5 eV. The sphere's plasmon needs ε₁ near −3.5 and a small ε₂.", "The remaining notes are on the crystal's structure and ground state.", "Another structure of this formula, one from the Materials Project in space group Pmc2_1, lies 67 meV per atom below the crystal.", "The ground state's bands, in r²SCAN+rVV10, touch or overlap only slightly, and that functional can close a real gap."]}, "run_times": {"this_property": ["r²SCAN+rVV10 single point with independent-particle optics (4 atoms, 338 k-points, 169-point k-mesh for the optics, 54 bands, k·p interpolation between the k-points): 41 s on 4 vCPUs (Intel Xeon)."]}}